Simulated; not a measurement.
{"formula": "Mg2ZnTe3", "space_group": "Cc", "property": "point defect", "of": {"defect": "Zn on Mg's site", "site": ["Mg", "4a", 0.0006, 0.253, 0.5006]}, "method": {"name": "r²SCAN+rVV10 supercell at one k-point, searched from several starting structures in PBEsol, corrected for its size, and set against HSE06's band edges", "program": "VASP 6.6.1, with our DFT code for the band edges and the permittivity, and pydefect 0.10.1 for the correction", "known_error": "This sort of defect wasn't checked systematically, but donors' levels deeper than 0.1 eV were 0.4 eV from measured ones on average, and anion vacancies' 0.6 eV; formation energies were 0.5 eV off for Schottky and Frenkel pairs, nearly all in halides, and a like calculation of neutral oxygen vacancies was 0.8 eV off."}, "notes": ["An electron that might trap itself beside it wasn't sought. Only the nearest neighbours are listed, so longer bonds may be left out. HSE06 often makes so wide a gap too narrow, by a few tenths of an eV or, in the widest, by over 2 eV, so levels may lie further from one edge or both than is given, and one just inside the true gap may be missed. The edges' error also passes into the formation energies of charged states, and of those with a shallow or localised carrier.", "The remaining notes are on the crystal's structure and ground state.", "The gap in r²SCAN+rVV10 is typically 20 to 30% too narrow, by our tests.", "With spin–orbit coupling a gap in r²SCAN+rVV10 is usually too narrow, so it needn't be nearer the real one than the gap without."], "structure": {"cell": {"a": 7.737, "b": 13.444, "c": 7.714, "beta": 109.17}, "sites": [["Mg", "4a", 0, 0.0841, 0], ["Mg", "4a", 0.0006, 0.253, 0.5006], ["Zn", "4a", 0.0012, 0.4199, 0.0014], ["Te", "4a", 0.3633, 0.4159, 0.1189], ["Te", "4a", 0.3799, 0.2421, 0.6199], ["Te", "4a", 0.3824, 0.077, 0.1364]], "relaxed_in": "r²SCAN+rVV10", "starting_structure": "a calculated one from the Alexandria database"}, "values": {"host_band_gap_eV": 2.93, "stable_charges": [0], "transition_levels": [], "formation_energy_with_fermi_level_at_valence_band_top_eV": {"0": 0.05, "-1": 3.51, "-2": 6.28}, "formation_energy_with_fermi_level_in_mid_gap_eV": 0.05, "growth_for_these_energies": {"favours_the_defect": "most", "chemical_potentials_from_elements_at_0_K_eV": {"Zn": 0.0, "Mg": -0.99}, "in_equilibrium_with": ["the phases into which the crystal would decompose, in its place", "solid MgTe from the Materials Project", "solid ZnTe from the Materials Project"]}}, "ground_state": {"method": "r²SCAN+rVV10", "program": "our DFT code", "energy_above_hull_meV_per_atom": 14, "magnetic_order": "none"}, "notes_on_the_results": {"notes": ["Charges from +2 to −2 were calculated, in a supercell of 48 atoms whose images lie 11.8 Å apart. There, at one mean-value k-point, away from Γ, VASP relaxed 18 defect structures with PBEsol, and then, with r²SCAN+rVV10, the best at each charge that the defect held. A relaxation stops, often at its first step in the second functional, once it is predicted to gain under 4 meV more in the first or 8 meV in the second, and that gain is counted. One that runs out of steps may have up to 50 meV left. The size correction (after Kumagai and Oba) uses a static permittivity of 8.2. Of two sites it is on the one that is lowest at a charge of 0, by 0.01 eV in PBEsol. Its other charges were started only there, and on another site its levels may differ.", "Aligned by the mean electrostatic potential, HSE06's valence-band top lies 0.27 eV below r²SCAN+rVV10's, and its conduction-band bottom 0.06 eV above r²SCAN+rVV10's, whose gap is 2.59 eV with the supercell's settings. These values leave out spin–orbit coupling, which narrows the ground state's gap by 0.25 eV. Unless it is said below, a deep level stays put while those edges move, so its depth changes by that edge's shift.", "The defect is neutral at every Fermi level, with no level in the gap. No negative state was found to be stable in the gap (though the crossing (0/−2) lies only 0.18 eV inside the conduction band).", "At a charge of 0, it has 4 Te at 2.66 Å, where Mg had 4 Te at 2.78 Å.", "At a charge of −2 it or the atoms near it can rearrange, but the best such structure that was found misses being stable by 0.37 eV where it comes nearest: it has 2 Mg at 2.70 to 2.73 Å and 3 Te at 2.79 to 2.87 Å, where Mg had 4 Te at 2.78 Å (of which 1 Te is now 4.40 Å away), and lies 1.8 Å off the site.", "These energies put the crystal 14 meV per atom above its competing phases of other formulas, which is within the functional's error, so it is taken as level with them, which narrows the chemical potentials' range or fixes them."]}, "run_times": {"this_property": ["Our DFT code, r²SCAN single point, 2 runs (12 atoms): 28 s (3×3×3 k-mesh) and 40 s (5×5×5 k-mesh) on 4 vCPUs.", "Our DFT code, r²SCAN single point with band energies, 3 runs (12 atoms): from 17 s (4×4×4 k-mesh, bands at 4 k-points) to 2.6 min (3×3×3 k-mesh, bands at 80 k-points) on 4 vCPUs, summing to 3.2 min.", "Our DFT code, HSE06 single point with band energies (12 atoms, 3×3×3 k-mesh, bands at 3 k-points): 75 s on 16 vCPUs (AMD EPYC).", "Our DFT code, r²SCAN DFPT Γ-point phonons, permittivity and Born charges with their ground state (12 atoms, 36 k-points, further k-points of its own for the field's response): 8.8 min on 4 vCPUs (Intel Xeon Platinum 8259CL).", "pydefect, finite-size charge corrections, 15 runs: 2 to 3 s each on 4 vCPUs, summing to 37 s.", "Its runs, timed or not, include those on the perfect crystal, and any on an element, but not those behind its hull of competing phases."]}}